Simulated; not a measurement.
{"film": "amorphous In–Zn oxide (In:Zn = 1:1)", "defect": "one added H", "method": "Plane-wave PAW DFT in VASP 6.6.1, with the potentials In_d, Ga_d_GW, Zn, O and H, at 450 eV, in a periodic amorphous cell of about 72 metal atoms, made self-consistent at the one k-point (¼, ¼, ¼). Each run begins with a rough one in PBEsol, which in a charged cell gives a BRMIX warning, as it starts from neutral atoms. Every run is a single point at a structure that r²SCAN relaxed in our DFT code, in a cell that a learned potential had quenched. A defect's structure is a minimum from a search about one site. It needn't be the lowest there, nor its charge the stable one. The cell has one defect for about 100 O, and a uniform background cancels any charge. Its O are matched to the perfect film's by the least movement, which also names any vacant site, and a distance from the defect is from the nearest of that site and its H. r²SCAN and LAK are meta-GGAs, and HSE06 is a screened hybrid. A quadrupole coupling, as NMR sees it, is C_Q = eQV_zz/h, where V_zz is the largest principal value in size of the electric field gradient at the nucleus, with the atoms at rest and no spin. η is that tensor's asymmetry, from 0 to 1, and near 1 the sign of C_Q means little. Q is 2.85783 for ²H, −25.58 for ¹⁷O, 772 for ¹¹⁵In, 107 for ⁷¹Ga and 122 for ⁶⁷Zn, in mb (Pyykkö, Mol. Phys. 116, 1328, 2018), the last good to 8%. The cores are frozen, so their polarisation is left out. The atoms described are any H, any hydroxyl's O, the nearest metal to any H on metal and, where electrons are trapped, the nearby metal or pair of metals whose spheres gain most s electrons in r²SCAN. Beside an H, those must also match the metals that hold the electrons in our DFT code. If that leaves no O or no metal, the most changed one is added, which is that within 4 Å whose 1s level the defect moves most, up or down. In, Ga and Zn count as bonded to O within 2.65, 2.35 and 2.5 Å, and to H within 2.45, 2.2 and 2.25, and H to O within 1.3.", "film's_making": "The film is modelled by 7 cubic, periodic and stoichiometric cells of 162 atoms, with no surface and no hydrogen of their own. A learned potential cooled each from a melt, at 10 K/ps from 1,900 to 700 K, at no pressure. 5 more of this film's cells were dropped for beginning to crystallise. r²SCAN relaxed the cells to zero pressure, though a cube keeps a shear stress of about 1 GPa, and aged them: it put a vacancy (neutral, and +2) or a proton at each O, or a hydride beside each metal atom, relaxed, undid that and relaxed again, and kept any form that was over 0.04 eV lower with no O–O or metal–metal bond. A wider search can still find lower ones. A sputtered or ALD film isn't made so, and its structure may differ.", "known_errors": "Against PySCF's r²SCAN with all electrons in 11 small molecules, the gradients at In, Ga and Zn were on average 10 to 12% too small with the usual potentials, and 2 to 4% with semicore ones, which free the next s and p shells. With either they were about 4% too small at O, and 3% too large at H. In four cells of amorphous InGaZnO₄, semicore potentials raised In's by 10%, Ga's by 9% and Zn's by 4%. No value here is corrected for that. In five defects' cells with the usual potentials, a cutoff of 600 eV or four k-points moved an element's in r²SCAN by under 1% on average. No larger cell was tried, and no second code has repeated a film.", "lab_check": "Against seven measured couplings of Zn, Ga and O in crystalline oxides and hydroxides, r²SCAN's median miss was 20%, which misses our bar of 15%, LAK's 20% and HSE06's 18%. r²SCAN's were 20 to 26% too small at three Ga, 43% at the one Zn, and up to 17% too large at three O. With semicore potentials, which we tried afterwards, its median miss was 18%. We found none at In or H, or in a film.", "series": "Quadrupole couplings: added H atoms in amorphous In–Zn oxide (In:Zn = 1:1)", "cell": {"name": "cell 6, site 132", "atoms_with_no_defect": "In36 Zn36 O90", "side_Å": 12.78, "film's_density_g/cm³": 6.32}, "charge": "−1", "hydrogen_is": "H on metal", "atoms_within_4_Å_of_the_defect_or_described_below,_by_their_numbers_in_this_cell,_xyz_in_Å": "H 162: 0.00 0.00 0.00; Zn 46: -0.21 0.37 -1.65; Zn 55: -0.77 -1.65 0.23; O 112: -1.38 -1.36 -1.74; O 141: -1.68 -1.05 1.91; Zn 38: -0.26 2.73 0.33; O 150: 0.68 2.35 -1.30; O 99: 0.96 -2.61 0.45; O 132: -0.53 1.84 2.20; O 75: 1.28 -0.75 -2.62; Zn 70: 1.73 -2.24 -1.36; O 138: 2.76 -0.06 1.65; O 155: -1.63 1.68 -2.45; In 27: 1.95 -1.85 2.30; In 31: -0.69 0.13 3.47; Zn 37: 3.68 0.12 -0.04; Zn 63: -2.47 2.22 1.75; O 95: -2.27 3.03 -0.03; O 87: -2.22 -3.24 0.08; O 127: 2.75 2.69 0.85; In 8: 2.29 1.77 2.72; In 10: -3.38 -1.83 -1.03", "about_this_form": ["This form came from a search for H on metal, which usually isn't the lowest at this charge: in r²SCAN a hydroxyl beside a metal–metal bond is often lower."], "nuclei": [{"nucleus": "²H of atom 162", "is": "an H on metal", "neighbours_(and_how_many_O_each_metal_has)": "Zn at 1.70 Å (4 O), Zn at 1.83 Å (4 O); nearest O at 2.60 and 2.76 Å", "C_Q_MHz": {"r²SCAN": 0.034, "LAK": 0.036, "HSE06": 0.036}, "η": {"r²SCAN": 0.89, "LAK": 0.88, "HSE06": 0.89}}, {"nucleus": "¹⁷O of atom 112", "is": "the most changed O within 4 Å", "neighbours_(and_how_many_O_each_metal_has)": "Zn at 1.94 Å (4 O), Zn at 2.08 Å (4 O), Zn at 2.09 Å (4 O), In at 2.18 Å (5 O)", "from_the_defect_Å": 2.6, "in_the_perfect_film": "Zn at 1.99 Å (4 O), Zn at 2.05 Å (4 O), Zn at 2.06 Å (4 O), In at 2.26 Å (5 O)", "moved_from_there_Å": 0.27, "in_the_perfect_film_in_r²SCAN": {"C_Q_MHz": 4.1, "η": 0.38}, "C_Q_MHz": {"r²SCAN": 3.06, "LAK": 2.82, "HSE06": 3.24}, "η": {"r²SCAN": 0.81, "LAK": 0.89, "HSE06": 0.74}}, {"nucleus": "⁶⁷Zn of atom 46", "is": "the nearest metal to an H on metal", "neighbours": "O at 2.08, 2.09, 2.10 and 2.20 Å; H at 1.70 Å; nearest metal Zn at 2.82 Å", "from_the_defect_Å": 1.7, "in_the_perfect_film": "O at 1.99, 2.02, 2.03 and 2.06 Å; nearest metal Zn at 2.92 Å", "moved_from_there_Å": 0.29, "in_the_perfect_film_in_r²SCAN": {"C_Q_MHz": 34.4, "η": 0.21}, "C_Q_MHz": {"r²SCAN": 9.1, "LAK": 9.4, "HSE06": 9.4}, "η": {"r²SCAN": 0.46, "LAK": 0.48, "HSE06": 0.47}}], "other_atoms_within_4_Å": {"columns": "the atom (and its neighbours), its distance from the defect in Å, C_Q in MHz in the perfect film in r²SCAN, the same here in r²SCAN, LAK and HSE06, and η here in r²SCAN", "rows": ["Zn 55 (4 O and 1 H, was 4 O) 1.83 17.6 -5.4 -5.4 -5.2 0.40", "O 141 (In2Zn2) 2.76 -1.64 1.28 1.24 1.28 0.60", "Zn 38 (4 O) 2.76 -20.2 -21.6 -21.9 -22.5 0.32", "O 150 (InZn3) 2.77 1.61 -1.87 -1.81 -1.97 0.35", "O 99 (In2Zn2) 2.82 2.56 2.90 2.68 3.05 0.28", "O 132 (InZn3) 2.92 -2.53 -2.65 -2.47 -2.83 0.90", "O 75 (Zn4) 3.01 2.83 2.52 2.35 2.66 0.51", "Zn 70 (4 O) 3.14 13.4 12.4 12.6 12.6 0.16", "O 138 (In3Zn, was In2Zn) 3.22 3.79 2.99 2.74 3.11 0.26", "O 155 (In2Zn2) 3.38 1.97 2.03 1.97 2.12 0.73", "In 27 (5 O) 3.54 242 207 206 217 0.50", "In 31 (6 O) 3.54 -110 -126 -126 -133 0.21", "Zn 37 (4 O) 3.69 20.3 21.5 21.8 22.0 0.87", "Zn 63 (4 O) 3.75 15.7 15.4 15.7 15.7 0.14", "O 95 (In2Zn2) 3.79 2.73 2.68 2.53 2.85 0.39", "O 87 (InZn3) 3.93 -2.11 -2.03 -1.90 -2.20 0.77", "O 127 (In3Zn) 3.94 2.66 2.49 2.33 2.64 0.19", "In 8 (5 O) 3.97 325 288 286 304 0.01", "In 10 (5 O) 3.98 333 308 303 325 0.53"]}, "run_times": ["r²SCAN ground state, with core levels and field gradients, in VASP, 2 runs (162 to 163 atoms): 358 to 517 s each on 16 vCPUs (AMD EPYC, Intel Xeon).", "LAK ground state, with core levels and field gradients, in VASP (163 atoms): 824 s on 16 vCPUs (AMD EPYC).", "HSE06 ground state, with core levels and field gradients, in VASP (163 atoms): 2,033 s on 16 vCPUs (Intel Xeon)."]}